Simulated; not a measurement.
{"formula": "MgMn4O4F6", "space_group": "P1", "property": "magnetocrystalline anisotropy and orbital moments", "method": {"name": "r²SCAN with spin–orbit coupling, in the projected form, by second variation, without the spins' canting", "program": "dft", "known_error": "Our tests hardly cover such a crystal, and so don't give its error. r²SCAN has no unique form for spins that can tilt. On 60 random magnets with small cells, in the DFT code but with older PAW data and coarser k-meshes, the spin–orbit part in its multicollinear form, which we trust less, differed from the projected form's by a median of 21%, and had the other sign for 6."}, "notes": ["These values belong to the calculated collinear order, which may well not be the real one, and another order would have others.", "None of the insulators with first-row d³ or high-spin d⁵ ions that we set against measurement had a measured anisotropy over 0.3 meV per magnetic atom. Where the calculated one was larger, PBE and r²SCAN have differed by as much as a factor of two or three.", "The anisotropy is for 0 K, and includes the dipolar energy. We haven't tested the orbital moments against measurements.", "The remaining notes are on the crystal's structure and ground state.", "In our tests on five chlorides and bromides, the gap in r²SCAN with a U was up to 1.5 eV too narrow. We have tested no fluoride, whose gap may be several eV too narrow.", "r²SCAN+U can choose the wrong magnetic order, or give one to a crystal that really has none."], "caution": "Some of these results are doubtful; see the notes after them.", "values": {"anisotropy_constant_MJ_per_m3": 1.29, "anisotropy_energy_meV_per_magnetic_atom": 0.35, "easy_axis": "[−0.50 1 −0.41]", "hard_axis": "[0.43 0.30 1]", "direction_is_clear_of_the_known_error": null, "orbital_moments_μB": {"spins along [−0.50 1 −0.41]": {"Mn1": -0.017, "Mn2": -0.019, "Mn3": -0.018, "Mn4": -0.018}, "spins along [1 −0.06 −0.25]": {"Mn1": -0.01, "Mn2": -0.006, "Mn3": -0.005, "Mn4": -0.011}}}, "structure": {"cell": {"a": 4.977, "b": 5.905, "c": 6.784, "alpha": 72.93, "beta": 89.76, "gamma": 65.77}, "sites": [["Mg", "1a", 0, 0, 0], ["Mn", "1a", 0.2578, 0.4744, 0.9819], ["Mn", "1a", 0.3041, 0.4803, 0.4841], ["Mn", "1a", 0.6622, 0.6992, 0.2426], ["Mn", "1a", 0.6842, 0.7319, 0.7242], ["O", "1a", 0.0923, 0.5078, 0.7215], ["O", "1a", 0.4051, 0.5473, 0.2059], ["O", "1a", 0.5215, 0.6772, 0.5013], ["O", "1a", 0.8516, 0.7154, 0.9873], ["F", "1a", 0.0512, 0.3588, 0.3924], ["F", "1a", 0.2827, 0.8577, 0.8132], ["F", "1a", 0.2929, 0.0941, 0.0959], ["F", "1a", 0.622, 0.1072, 0.6168], ["F", "1a", 0.6622, 0.3347, 0.9146], ["F", "1a", 0.8779, 0.8903, 0.2832]], "relaxed_in": "r²SCAN+U (U = 1.7 eV on Mn)", "starting_structure": "a calculated one from the Materials Project"}, "ground_state": {"method": "r²SCAN+U", "program": "dft", "energy_above_hull_meV_per_atom": 75, "magnetic_order": "ferrimagnetic"}, "notes_on_the_results": {"notes": ["In the calculated order, spins are opposed in all of the Mn2–Mn3 pairs at 2.86 Å and in all of the Mn1–Mn4 pairs at 2.90 Å. An element's sites are numbered as they come in the structure. The real crystal's pattern can be another.", "These values may be far off, even in sign, since it is an insulator whose Mn has 4 of one spin's d orbitals, and none of the other's, over 80% full.", "Spin–orbit coupling is added to the collinear state by second variation. In r²SCAN the spin moments within atomic spheres are Mn1 3.26, Mn2 3.21, Mn3 −3.24, Mn4 −3.24 μB. This calculation leaves out the U, so its moments and gap differ from the ground state's. Without spin–orbit coupling, and on a rough k-mesh, the gap is about 1.4 eV.", "The easiest direction comes out as [−0.50 1 −0.41]. Spins along [1 −0.06 −0.25] cost 0.346 meV per magnetic atom more, and along [0.43 0.30 1], the hardest, 0.498. The barrier between the first two is K = 1.29 MJ/m³. In our tests on insulators semilocal functionals have missed by as much as this K, so which direction is easiest is in some doubt.", "In meV per magnetic atom, the energy along [1 −0.06 −0.25] less that along [−0.50 1 −0.41] is made of +0.325 from spin–orbit coupling in second variation and +0.022 from the dipolar fields between the atoms (without a sample's shape). Half the change in each element's spin–orbit energy is Mg +0.000, Mn +0.343, O −0.004, F −0.012. That splits what two elements cause together equally between them, and would add up to the first part if second order were exact.", "Orbital moments are means over a site's atoms, projected on orthogonalised (Löwdin) atomic orbitals, in second variation, and positive where parallel to the atom's spin.", "The dipolar part is summed over the spin density of the run without spin–orbit coupling. It leaves out each atom's field on itself, taking an atom to be all the points that lie nearest to it. With touching spheres as the atoms, it would be +0.032 meV per magnetic atom, in place of +0.022.", "In its projected form, r²SCAN sees the spin density only along the direction that is being tested, so a tilt of the spins away from that direction has no exchange field. Symmetry lets the spins cant when they lie along some of these directions. The projected form leaves out the energy of that canting, which can exceed the whole anisotropy, and reverse its sign. Second variation in the multicollinear form, which includes canting but can also give an ion a false anisotropy, above all one of spin ½, would make the whole energy along [1 −0.06 −0.25] less that along [−0.50 1 −0.41] +0.345 meV per magnetic atom, in place of +0.346.", "The finest k-mesh has 480 points, with a smearing of 0.05 eV. The directions are compared by their free energies at that smearing. The PAW data and the cutoff, of 627 eV, are the defaults of the DFT code.", "The remaining notes are on the crystal's structure and ground state.", "Learned potentials relaxed some other structures of this formula and put them higher, and DFT didn't calculate them, so one may still be lower.", "Its opposed Mn moments are equal, as in an antiferromagnet, and it counts as ferrimagnetic only because no symmetry relates their sites."]}, "run_times": {"this_property": ["r²SCAN single point (15 atoms, 60 k-points, spin-polarised): 34 s on 4 vCPUs (Intel Xeon).", "NumPy and SciPy, dipolar sum over the spin density: 12 s on 4 vCPUs (Intel Xeon).", "r²SCAN single point with force-theorem magnetic anisotropy, continued from the converged state, 2 runs (15 atoms, 60 k-points, 480-point k-mesh for the non-self-consistent bands, spin-polarised): 7.7 to 9.2 min each on 4 vCPUs (Intel Xeon).", "Together these used 71 vCPU-minutes."]}}